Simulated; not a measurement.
{"title": "HF splitting its H–F bond over GeF and O, with H₂O as the proton's relay, on fluorinated rutile GeO₂(110), with 5.6 terminal F and 5.6 bridging F per nm²", "sort": "a cation's further halogenation", "process": "chemical etching, by neutral molecules or atoms in a vacuum, with no ions, light or solvent", "equation": "*GeF + *O + HF(g) + H₂O(g) → *GeF–F + *O–H + H₂O(g)", "notation": "A star marks an atom that is bound to the rest of the solid, a dot a dangling bond, and (g) one molecule or atom in the gas. A cation is written with every halogen that touches it, shared ones included, and without its other anions, so that isn't its valence.", "surface": "fluorinated rutile GeO₂(110), with 5.6 terminal F and 5.6 bridging F per nm².", "molecules": ["HF, hydrogen fluoride", "H₂O, water"], "series": [{"series": "A molecule parts over two of the surface's atoms (the etchant: HF; the surface: fluorinated rutile GeO₂(110), with 5.6 terminal F and 5.6 bridging F per nm²; the site: 1; the cation's halogens: F; the atoms to which its halves are drawn: Ge and O)", "what_changes": "the proton's relay", "here": "H₂O"}, {"series": "A molecule parts over two of the surface's atoms (the etchant: HF; the proton's relay: H₂O; the cation's halogens: F; the atoms to which its halves are drawn: a cation and O)", "what_changes": "the surface and its site", "here": "fluorinated rutile GeO₂(110), with 5.6 terminal F and 5.6 bridging F per nm²; site 1, Ge and O"}], "method": {"slab": "The slab was cut from the bulk crystal, with 4 trilayers, of which the lowest 2 are held. Some of the top layer's O were each exchanged for two F, at places that were sought with the learned potential PET-MAD and ranked in r²SCAN+rVV10. Its back has the same ending, which is held too. For this record DFT relaxed all but the 78 held atoms of the slab's 156 (Ge₄₈O₈₄F₂₄), in a periodic cell of 10.62 by 10.62 Å at 72° (1.07 nm²) that is 27.5 Å high.", "dft": "Plane-wave PAW DFT, with a cutoff of 570 eV (around which the plane waves fade out), the Γ point alone, Gaussian smearing of 0.01 eV and a dipole correction. Each gas is one molecule in a box, at the same cutoff. Structures were converged on r²SCAN+rVV10's own forces, to 0.03 eV/Å unless a doubt says otherwise, by our optimiser, in which a learned potential only chooses the next point. Each energy is then a single point with a search for lower electronic states, magnetic ones included. The values in HSE06-D3(BJ), rev-vdW-DF2, RPBE and ωB97M-V are such single points on r²SCAN+rVV10's structures, and not those methods' own minima or saddles. RPBE has no dispersion term, so can put a state that dispersion binds, as it does a large adsorbed molecule, far too high.", "search": "Paths were searched with the potential PET-MAD (PET-MAD-S 1.6, learned from r²SCAN without spin), with D3(BJ) added. From 5 choices of reacting atoms it relaxed 203 poses with the bonds half made, tried to climb from 12 of them to saddles, and drove the bonds from 42 other starts, and found 4 paths, repeats included. 4 of the lowest paths were then tried in DFT. The record gives one that runs downhill from the gas if there is one, and otherwise the lowest, preferring those without side reactions. Each saddle has a negative curvature in DFT, and was followed down on both sides. A lower path, or another reaction altogether, may exist. Any barrier between the gas and the path's start wasn't searched for in DFT. Beside those counts, a second search from 26 new starts, with another learned potential, offered DFT no further path. The lowest product was also sought by a second search, from new starts.", "zero_point_terms": "They are harmonic, from the vibrations of 16 atoms at and around the reacting bonds, with all the others held.", "warnings": "The optimiser's points go through the program's interface for dynamics, which can warn of a trajectory's energy whenever the search jumps to an unrelated structure. A real change of electronic state at a given structure shows against its single point, and is then listed as a doubt."}, "known_errors": ["This sort of step hasn't been checked against measurements. Where 17 saddles from the same search were set against experiments, mostly for small molecules on silicon and metals, r²SCAN+rVV10's energy from the gas was off by 0.38 eV on average (70% of their mean size), and too low in 16.", "In a random 44 steps with a whole barrier, a harder search from another seed moved that by a mean 0.04 eV (3%), and lowered no highest saddle by over 0.05 eV, but in two it found only a barrier 0.3 or 0.5 eV (5 or 48%) higher. Of eight with a partial or stray path, it lowered one by 1.05 eV (75% of those barriers' mean). Of 11 with no barrier, it gave a saddle in one. ", "Energies are electronic ones, extrapolated to no smearing, with no zero-point, thermal or entropy terms and no spin–orbit coupling. They hold for this slab and coverage, and the slab's size wasn't varied for this case."], "doubts": ["Binding on this face changes with the number of layers. On the bare slab, split water is bound about 0.1 eV (7%) more weakly than with five or six.", "Some of these results are doubtful; see the notes after them."], "reacting_bonds": {"mechanism_searched": "The molecule's F goes to Ge. Its H goes to O. The proton goes by way of H₂O, which takes it and gives up one of its own.", "site_and_mechanism": "over two bonded atoms", "bonds_to_form": ["Ge139–F157", "O159–H158", "O133–H160"], "bonds_to_break": ["F157–H158", "O159–H160"], "bonds_free_to_break_or_stay": ["Ge139–O133"]}, "outcome": "Two saddles were found on the path. The step's largest rise is from the path's start to the products apart.", "values": [{"quantity": "barrier, with further reactions", "definition": "The energy of saddle 2 less that of the path's start. It's the path's largest rise from a minimum to a later saddle. It isn't that of the equation as written, since other bonds have changed too (in saddle 2, O112–Ge139 and O131–Ge139 parted or parting).", "eV": {"r²SCAN+rVV10": 1.75, "HSE06-D3(BJ)": 1.94, "rev-vdW-DF2": 1.46, "RPBE": 1.23, "ωB97M-V": 1.95}, "agreement": "The slab's 4 methods with dispersion span 0.49 eV, or 28% of r²SCAN+rVV10's value.", "zero_point_term_to_add_eV": {"r²SCAN+rVV10": -0.03}}, {"quantity": "saddle's energy from the gas, with further reactions", "definition": "The energy of saddle 2 less that of the reactants apart. It's negative where the saddle lies below the gas's level. It isn't that of the equation as written, since other bonds have changed too (in saddle 2, O112–Ge139 and O131–Ge139 parted or parting).", "eV": {"r²SCAN+rVV10": 0.81, "HSE06-D3(BJ)": 1.12, "rev-vdW-DF2": 0.67, "RPBE": 0.96, "ωB97M-V": 1.08}, "agreement": "The slab's 4 methods with dispersion agree on the sign, and span 0.45 eV, or 56% of r²SCAN+rVV10's value. RPBE, without dispersion, has the same sign as r²SCAN+rVV10.", "zero_point_term_to_add_eV": {"r²SCAN+rVV10": 0.14}}, {"quantity": "reverse barrier, with further reactions", "definition": "The energy of saddle 1 less that of intermediate 2. It's the largest such rise on the way back from the path's end. It isn't that of the equation as written, since other bonds have changed too (in saddle 1, O112–Ge139 and O131–Ge139 parted or parting; in intermediate 2, O112–Ge139 and O131–Ge139 parted).", "eV": {"r²SCAN+rVV10": 0.04, "HSE06-D3(BJ)": 0.13, "rev-vdW-DF2": 0.07, "RPBE": 0.29, "ωB97M-V": 0.07}, "agreement": "The slab's 4 methods with dispersion span 0.09 eV.", "zero_point_term_to_add_eV": {"r²SCAN+rVV10": -0.01}}, {"quantity": "largest rise, with further reactions", "definition": "Each method's own largest rise from one state to a later one, between the reactants and the products, among the states that it calculated. In r²SCAN+rVV10 it's from the path's start to the products apart. It isn't that of the equation as written, since other bonds have changed too (in the surface after the step, O112–Ge139, O131–Ge139 and O136–Ge139 parted).", "eV": {"r²SCAN+rVV10": 1.99, "HSE06-D3(BJ)": 1.99, "rev-vdW-DF2": 1.6, "RPBE": 1.23, "ωB97M-V": 1.98}, "agreement": "The slab's 4 methods with dispersion span 0.39 eV, or 20% of r²SCAN+rVV10's value.", "zero_point_term_to_add_eV": {"r²SCAN+rVV10": -0.07}}, {"quantity": "adsorption energy", "definition": "The energy of the path's start less that of the reactants apart. It's negative where the gas binds, before it reacts. Only places near the reacting sites were searched.", "eV": {"r²SCAN+rVV10": -0.95, "HSE06-D3(BJ)": -0.82, "rev-vdW-DF2": -0.79, "RPBE": -0.28, "ωB97M-V": -0.86}, "agreement": "The slab's 4 methods with dispersion agree on the sign, and span 0.16 eV, or 17% of r²SCAN+rVV10's value. RPBE, without dispersion, has the same sign as r²SCAN+rVV10.", "zero_point_term_to_add_eV": {"r²SCAN+rVV10": 0.17}}, {"quantity": "reaction energy, with further reactions", "definition": "The energy of the products apart less that of the reactants apart. It's negative where the step releases energy. The surface after was relaxed from this path's end, and may not be in its lowest form. It isn't that of the equation as written, since other bonds have changed too (in the surface after the step, O112–Ge139, O131–Ge139 and O136–Ge139 parted).", "eV": {"r²SCAN+rVV10": 1.05, "HSE06-D3(BJ)": 1.18, "rev-vdW-DF2": 0.81, "RPBE": 0.55, "ωB97M-V": 1.11}, "agreement": "The slab's 4 methods with dispersion agree on the sign, and span 0.37 eV, or 35% of r²SCAN+rVV10's value. RPBE, without dispersion, has the same sign as r²SCAN+rVV10.", "zero_point_term_to_add_eV": {"r²SCAN+rVV10": 0.09}}, {"quantity": "reaction energy before anything leaves, with further reactions", "definition": "The energy of the path's end less that of the reactants apart. It isn't that of the equation as written, since other bonds have changed too (in the path's end, O112–Ge139 and O131–Ge139 parted).", "eV": {"r²SCAN+rVV10": 0.79, "HSE06-D3(BJ)": 1.09, "rev-vdW-DF2": 0.68, "RPBE": 0.92, "ωB97M-V": 1.03}, "agreement": "The slab's 4 methods with dispersion agree on the sign, and span 0.41 eV, or 52% of r²SCAN+rVV10's value. RPBE, without dispersion, has the same sign as r²SCAN+rVV10.", "zero_point_term_to_add_eV": {"r²SCAN+rVV10": 0.19}}, {"quantity": "desorption energy of what leaves, with further reactions", "definition": "The energy of the products apart less that of the path's end. It includes the surface's relaxation afterwards, and no barrier to it was searched for. It isn't that of the equation as written, since other bonds have changed too (in the surface after the step, O112–Ge139, O131–Ge139 and O136–Ge139 parted; in the path's end, O112–Ge139 and O131–Ge139 parted).", "eV": {"r²SCAN+rVV10": 0.25, "HSE06-D3(BJ)": 0.09, "rev-vdW-DF2": 0.13, "RPBE": -0.38, "ωB97M-V": 0.08}, "agreement": "The slab's 4 methods with dispersion agree on the sign, and span 0.17 eV, or 68% of r²SCAN+rVV10's value. RPBE, without dispersion, has the opposite sign to r²SCAN+rVV10.", "zero_point_term_to_add_eV": {"r²SCAN+rVV10": -0.09}}], "notes": ["Where two minima follow each other on the path, the saddle between them wasn't located. They can differ in conformation or in bonding.", "No rate is given, since the barrier or the vibrations that were calculated don't support one."], "states": {"about": "All of these are r²SCAN+rVV10's, unless a key names another method. An atom's number is its place in the cell, and a bonded neighbour is any atom within about 1.3 times the sum of the covalent radii, which at a saddle can be a mere contact. Energies count from the surface before the step, with any arriving gas far away. An imaginary wavenumber is from DFT's curvature along a direction that the optimiser's model gave, so its size is a lower limit. Stiff vibrations are the harmonic ones above 1300 cm⁻¹, of the atoms around the reacting bonds alone. A slab's gap and edges are those of the whole thin slab at its k-points, surface states and underside included, so they aren't the material's own. Where a molecule has no bound empty level, its LUMO is a state of its box. The dipole is the whole cell's, and is positive where its positive end is on top.", "in_order": [{"state": "the surface before the step", "is": "a minimum", "lengths_Å": {"Ge139–O133": 1.91}, "bonded_neighbours_Å": {"O133": "Ge121 1.86, Ge139 1.91, Ge143 1.91", "Ge139": "F151 1.72, O133 1.91, O129 1.91, O131 1.91, O136 1.91, O112 1.97"}, "bader_charges_e": {"O133": -1.29, "Ge139": 2.64}, "gap_eV": {"r²SCAN+rVV10": 2.78, "HSE06-D3(BJ)": 4.07}, "band_edges_from_the_vacuum_eV": {"r²SCAN+rVV10": {"highest_filled": -9.73, "lowest_empty": -6.95}, "HSE06-D3(BJ)": {"highest_filled": -10.75, "lowest_empty": -6.68}}, "dipole_e_Å": 0.0}, {"state": "the first arriving gas", "is": "a molecule of HF", "lengths_Å": {"F157–H158": 0.92}, "stiff_vibrations_per_cm": [4095], "bonded_neighbours_Å": {"F157": "H158 0.92", "H158": "F157 0.92"}, "bader_charges_e": {"F157": -0.72, "H158": 0.72}, "homo_lumo_gap_eV": {"r²SCAN+rVV10": 9.73, "HSE06-D3(BJ)": 10.74}}, {"state": "the second arriving gas", "is": "a molecule of H₂O", "lengths_Å": {"O159–H160": 0.96}, "stiff_vibrations_per_cm": [1643, 3811, 3912], "bonded_neighbours_Å": {"O159": "H160 0.96, H161 0.96", "H160": "O159 0.96"}, "bader_charges_e": {"O159": -1.14, "H160": 0.57}, "homo_lumo_gap_eV": {"r²SCAN+rVV10": 7.22, "HSE06-D3(BJ)": 7.97}}, {"state": "the path's start", "is": "a minimum", "energy_eV": -0.95, "lengths_Å": {"Ge139–F157": 4.12, "O159–H158": 1.63, "O133–H160": 4.27, "F157–H158": 0.95, "O159–H160": 0.96, "Ge139–O133": 1.91}, "stiff_vibrations_per_cm": [1633, 3412, 3746, 3875], "bonded_neighbours_Å": {"O133": "Ge121 1.87, Ge143 1.90, Ge139 1.91", "Ge139": "F151 1.73, O136 1.90, O129 1.90, O133 1.91, O131 1.91, O112 1.96", "F157": "H158 0.95", "H158": "F157 0.95", "O159": "H160 0.96, H161 0.97", "H160": "O159 0.96"}, "bader_charges_e": {"O133": -1.29, "Ge139": 2.64, "F157": -0.77, "H158": 0.74, "O159": -1.17, "H160": 0.6, "sum over the atoms from the gas": 0.01}, "gap_eV": {"r²SCAN+rVV10": 2.22, "HSE06-D3(BJ)": 3.51}, "dipole_e_Å": 0.21}, {"state": "intermediate 1", "is": "a minimum", "energy_eV": 0.1, "lengths_Å": {"Ge139–F157": 2.0, "O159–H158": 1.18, "O133–H160": 3.59, "F157–H158": 1.17, "O159–H160": 0.97, "Ge139–O133": 1.93}, "other_bonds_since_the_reactants": "O112–Ge139 parted"}, {"state": "saddle 1", "is": "a saddle", "energy_eV": 0.54, "lengths_Å": {"Ge139–F157": 1.78, "O159–H158": 1.01, "O133–H160": 3.17, "F157–H158": 1.53, "O159–H160": 0.97, "Ge139–O133": 2.45}, "angles_deg": {"H158–F157–Ge139": 115, "O133–Ge139–F157": 84, "F157–H158–O159": 169, "H160–O159–H158": 108, "O159–H160–O133": 78, "Ge139–O133–H160": 93}, "imaginary_wavenumber_per_cm": 72, "stiff_vibrations_per_cm": [1656, 1701, 2092, 3022, 3728], "bonded_neighbours_Å": {"O133": "Ge121 1.85, Ge143 1.88", "Ge139": "F151 1.70, F157 1.78, F155 1.99, O136 1.84, O129 1.96", "F157": "Ge139 1.78", "H158": "O159 1.01", "O159": "H160 0.97, H158 1.01, H161 1.07", "H160": "O159 0.97"}, "bader_charges_e": {"O133": -1.26, "Ge139": 2.62, "F157": -0.72, "H158": 0.69, "O159": -1.2, "H160": 0.65}, "gap_eV": {"r²SCAN+rVV10": 2.61, "HSE06-D3(BJ)": 3.86}, "dipole_e_Å": 0.86, "other_bonds_since_the_reactants": "Ge139–F155 formed, and O112–Ge139 and O131–Ge139 parted"}, {"state": "intermediate 2", "is": "a minimum", "energy_eV": 0.5, "lengths_Å": {"Ge139–F157": 1.77, "O159–H158": 1.0, "O133–H160": 3.09, "F157–H158": 1.56, "O159–H160": 0.97, "Ge139–O133": 2.97}, "stiff_vibrations_per_cm": [1658, 1686, 1999, 3147, 3711], "bonded_neighbours_Å": {"O133": "Ge121 1.78, Ge143 1.84", "Ge139": "F151 1.70, F157 1.77, F155 1.78, O136 1.86, O129 1.96", "F157": "Ge139 1.77", "H158": "O159 1.00", "O159": "H160 0.97, H158 1.00, H161 1.08", "H160": "O159 0.97"}, "bader_charges_e": {"O133": -1.27, "Ge139": 2.66, "F157": -0.72, "H158": 0.69, "O159": -1.2, "H160": 0.65}, "gap_eV": {"r²SCAN+rVV10": 2.63, "HSE06-D3(BJ)": 3.88}, "dipole_e_Å": 0.84, "other_bonds_since_the_reactants": "Ge139–F155 formed, and O112–Ge139 and O131–Ge139 parted"}, {"state": "intermediate 3", "is": "a minimum", "energy_eV": 0.79, "lengths_Å": {"Ge139–F157": 1.76, "O159–H158": 0.99, "O133–H160": 1.45, "F157–H158": 1.66, "O159–H160": 1.07, "Ge139–O133": 3.15}, "other_bonds_since_the_reactants": "Ge139–F155 formed, and O112–Ge139 and O131–Ge139 parted"}, {"state": "saddle 2", "is": "a saddle", "energy_eV": 0.81, "lengths_Å": {"Ge139–F157": 1.75, "O159–H158": 0.98, "O133–H160": 1.23, "F157–H158": 1.73, "O159–H160": 1.21, "Ge139–O133": 3.16}, "angles_deg": {"H158–F157–Ge139": 111, "O133–Ge139–F157": 82, "F157–H158–O159": 144, "H160–O159–H158": 107, "O159–H160–O133": 179, "Ge139–O133–H160": 73}, "imaginary_wavenumber_per_cm": 216, "stiff_vibrations_per_cm": [1439, 1601, 1708, 3564, 3639], "bonded_neighbours_Å": {"O133": "H160 1.23, Ge121 1.84, Ge143 1.94", "Ge139": "F151 1.69, F157 1.75, F155 1.76, O136 1.85, O129 1.98", "F157": "Ge139 1.75", "H158": "O159 0.98", "O159": "H161 0.97, H158 0.98, H160 1.21", "H160": "O159 1.21, O133 1.23"}, "bader_charges_e": {"O133": -1.26, "Ge139": 2.66, "F157": -0.72, "H158": 0.66, "O159": -1.19, "H160": 0.64}, "gap_eV": {"r²SCAN+rVV10": 2.64, "HSE06-D3(BJ)": 3.9}, "dipole_e_Å": 0.75, "other_bonds_since_the_reactants": "Ge139–F155 formed, and O112–Ge139 and O131–Ge139 parted"}, {"state": "the path's end", "is": "a minimum", "energy_eV": 0.79, "lengths_Å": {"Ge139–F157": 1.74, "O159–H158": 0.97, "O133–H160": 1.08, "F157–H158": 1.83, "O159–H160": 1.43, "Ge139–O133": 3.18}, "stiff_vibrations_per_cm": [1503, 1621, 1913, 3691, 3781], "bonded_neighbours_Å": {"O133": "H160 1.08, Ge121 1.86, Ge143 1.98", "Ge139": "F151 1.69, F157 1.74, F155 1.76, O136 1.84, O129 2.03", "F157": "Ge139 1.74", "H158": "O159 0.97", "O159": "H161 0.97, H158 0.97", "H160": "O133 1.08"}, "bader_charges_e": {"O133": -1.26, "Ge139": 2.66, "F157": -0.71, "H158": 0.64, "O159": -1.18, "H160": 0.65}, "gap_eV": {"r²SCAN+rVV10": 2.65, "HSE06-D3(BJ)": 3.9}, "dipole_e_Å": 0.69, "other_bonds_since_the_reactants": "Ge139–F155 formed, and O112–Ge139 and O131–Ge139 parted"}, {"state": "the surface after the step", "is": "a minimum", "lengths_Å": {"Ge139–F157": 1.67, "O133–H160": 1.0, "Ge139–O133": 3.93}, "stiff_vibrations_per_cm": [1303, 3192], "bonded_neighbours_Å": {"O133": "H160 1.00, Ge121 1.86, Ge143 1.92", "Ge139": "F157 1.67, F151 1.68, F155 1.74, O129 1.79", "F157": "Ge139 1.67", "H160": "O133 1.00"}, "bader_charges_e": {"O133": -1.27, "Ge139": 2.66, "F157": -0.65, "H160": 0.66}, "gap_eV": {"r²SCAN+rVV10": 2.73, "HSE06-D3(BJ)": 4.01}, "band_edges_from_the_vacuum_eV": {"r²SCAN+rVV10": {"highest_filled": -8.95, "lowest_empty": -6.22}, "HSE06-D3(BJ)": {"highest_filled": -9.95, "lowest_empty": -5.94}}, "dipole_e_Å": 0.45, "other_bonds_since_the_reactants": "Ge139–F155 formed, and O112–Ge139, O131–Ge139 and O136–Ge139 parted"}, {"state": "the leaving gas", "is": "a molecule of H₂O", "lengths_Å": {"O159–H158": 0.96}, "stiff_vibrations_per_cm": [1642, 3812, 3913], "bonded_neighbours_Å": {"H158": "O159 0.96", "O159": "H158 0.96, H161 0.96"}, "bader_charges_e": {"H158": 0.57, "O159": -1.14}, "homo_lumo_gap_eV": {"r²SCAN+rVV10": 7.22, "HSE06-D3(BJ)": 7.97}}]}, "structures": {"about": "Positions in Å of the reacting groups and the atoms that hold them, with the vacuum along +z. The minima and saddles are r²SCAN+rVV10's. The slab is periodic in its plane, so two bonded atoms may be printed a cell apart.", "the path's start": "O112 2.83 5.88 15.31; Ge121 5.81 4.20 17.06; O129 0.93 6.06 17.16; O131 3.26 7.74 17.15; O133 4.72 5.71 17.18; O136 2.40 4.04 17.18; Ge139 2.82 5.89 17.26; Ge143 5.15 7.56 17.26; F151 2.81 5.94 18.99; F155 0.48 4.23 19.00; F157 3.10 3.24 20.41; H158 3.74 3.93 20.54; O159 4.91 5.08 20.56; H160 5.37 5.28 21.38; H161 4.58 5.92 20.23", "saddle 1": "O112 2.83 5.87 15.24; Ge121 5.77 4.25 17.08; O129 0.97 6.04 17.31; O131 3.24 7.83 17.27; O133 4.69 5.68 17.51; O136 2.40 4.01 17.28; Ge139 2.44 5.43 18.46; Ge143 5.00 7.52 17.25; F151 2.44 6.77 19.50; F155 0.82 4.43 19.02; F157 3.28 4.54 19.76; H158 4.51 5.25 20.34; O159 5.31 5.81 20.56; H160 6.11 5.31 20.32; H161 5.26 6.66 19.91", "saddle 2": "O112 2.82 5.86 15.24; Ge121 5.83 4.21 17.08; O129 0.87 5.98 17.47; O131 3.24 7.83 17.25; O133 4.88 5.68 17.66; O136 2.28 4.02 17.49; Ge139 2.01 5.19 18.89; Ge143 5.01 7.59 17.30; F151 2.42 6.67 19.61; F155 0.49 4.40 19.31; F157 2.94 4.28 20.06; H158 4.40 5.11 20.45; O159 5.19 5.55 20.08; H160 5.02 5.62 18.88; H161 5.15 6.50 20.29", "the path's end": "O112 2.82 5.86 15.24; Ge121 5.84 4.19 17.09; O129 0.86 5.98 17.47; O131 3.24 7.84 17.24; O133 4.87 5.68 17.64; O136 2.29 4.02 17.49; Ge139 2.01 5.14 18.92; Ge143 5.01 7.62 17.30; F151 2.43 6.63 19.61; F155 0.46 4.38 19.29; F157 2.89 4.20 20.09; H158 4.47 5.00 20.53; O159 5.21 5.47 20.12; H160 4.98 5.63 18.72; H161 5.17 6.39 20.41"}, "notes_on_the_results": {"doubts": ["Intermediate 1 lies 1.05 eV above the path's start. No path up to it was converged, so a higher saddle may lie there.", "By intermediate 1, O112–Ge139 parted too. The equation doesn't show that, and the energies include it.", "By saddle 1, O131–Ge139 parted too. The equation doesn't show that, and the energies include it.", "By the surface after the step, O136–Ge139 parted too. The equation doesn't show that, and the energies include it."]}, "run_times": ["search for the step's paths with the learned potential PET-MAD and D3(BJ) (161 atoms): 17,548 s on 16 vCPUs (AMD EPYC).", "starts for a second search with the learned potential PET-MAD and D3(BJ) (161 atoms): 293 s on 8 vCPUs (AMD EPYC).", "searches for saddles and their ends with a learned potential, and not DFT (161 atoms): 180 s on one shared H100.", "r²SCAN+rVV10 relaxation, with the learned potential PET-MAD choosing the steps, 9 runs (156 to 161 atoms): 58 to 247 s each on 16 vCPUs (AMD EPYC, Intel Xeon, Intel Xeon 6975P-C).", "r²SCAN+rVV10 single point, with a search for lower electronic states, 16 runs (156 to 161 atoms): 58 to 353 s each on 16 vCPUs (AMD EPYC, AMD EPYC 9755, Intel Xeon, Intel Xeon 6975P-C).", "r²SCAN+rVV10 relaxation of a molecule in the DFT code, with the learned potential PET-MAD choosing the steps, 3 runs (2 to 3 atoms): 11 to 33 s each on 8 vCPUs (AMD EPYC, Intel Xeon).", "r²SCAN+rVV10 single point of a molecule in the DFT code, with a search for lower electronic states, 3 runs (2 to 3 atoms): 12 to 40 s each on 8 vCPUs (AMD EPYC, Intel Xeon).", "r²SCAN+rVV10 search for saddles and their ends in the DFT code, with the learned potential PET-MAD choosing the steps (161 atoms): 2,416 s on 16 vCPUs (Intel Xeon).", "search for the lowest product with the learned potential PET-MAD and D3(BJ), 2 runs (158 to 161 atoms): 395 to 422 s each on 16 vCPUs (AMD EPYC, Intel Xeon).", "first guesses at the step's saddles with the learned potential PET-MAD and D3(BJ) (158 atoms): 471 s on 16 vCPUs (Intel Xeon).", "relaxations with a learned potential, and not DFT (158 atoms): 68 s on one shared H100.", "checks of the proposed structures with the learned potential PET-MAD and D3(BJ) (158 atoms): 23 s on 8 vCPUs (Intel Xeon).", "rev-vdW-DF2 single point of a molecule in the DFT code, with a search for lower electronic states, 3 runs (2 to 3 atoms): 9 to 18 s each on 8 vCPUs (AMD EPYC, Intel Xeon).", "RPBE single point of a molecule in the DFT code, with a search for lower electronic states, 3 runs (2 to 3 atoms): 6 to 11 s each on 8 vCPUs (AMD EPYC, Intel Xeon).", "HSE06-D3(BJ) single point of a molecule in the DFT code, with a search for lower electronic states, 3 runs (2 to 3 atoms): 12 to 18 s each on 8 vCPUs (AMD EPYC, Intel Xeon).", "ωB97M-V single point of a molecule in the DFT code, with a search for lower electronic states, 3 runs (2 to 3 atoms): 30 to 57 s each on 8 vCPUs (AMD EPYC, Intel Xeon).", "rev-vdW-DF2 single point, with a search for lower electronic states, 2 runs (156 to 161 atoms): 39 to 79 s each on 16 vCPUs (AMD EPYC, Intel Xeon 6975P-C).", "RPBE single point, with a search for lower electronic states, 2 runs (156 to 161 atoms): 82 to 129 s each on 16 vCPUs (Intel Xeon).", "HSE06-D3(BJ) single point, with a search for lower electronic states (156 atoms): 228 s on 16 vCPUs (AMD EPYC).", "ωB97M-V single point, with a search for lower electronic states (156 atoms): 940 s on 16 vCPUs (AMD EPYC 9R45).", "rev-vdW-DF2 single points on 5 structures in the DFT code, with a search for lower electronic states (161 atoms): 639 s on 16 vCPUs (Intel Xeon).", "RPBE single points on 5 structures in the DFT code, with a search for lower electronic states (161 atoms): 426 s on 16 vCPUs (Intel Xeon).", "HSE06-D3(BJ) single points on 5 structures in the DFT code, with a search for lower electronic states (161 atoms): 2,818 s on 16 vCPUs (Intel Xeon).", "ωB97M-V single points on 5 structures in the DFT code, with a search for lower electronic states (161 atoms): 8,213 s on 16 vCPUs (Intel Xeon 6975P-C).", "r²SCAN+rVV10 force constants by finite differences in the DFT code, 7 runs (156 to 161 atoms): 928 to 1,911 s each on 16 vCPUs (AMD EPYC 9755, Intel Xeon 6975P-C).", "r²SCAN+rVV10 force constants by finite differences in the DFT code, 3 runs (2 to 3 atoms): 25 to 65 s each on 8 vCPUs (AMD EPYC, Intel Xeon).", "HSE06-D3(BJ) single point, with a search for lower electronic states (161 atoms): 17 s on one H100.", "ωB97M-V single point, with a search for lower electronic states (161 atoms): 48 s on one H100."]}